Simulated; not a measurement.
{"material": "α-In₂Se₃ (fourfold side down) on α-In₂Se₃ (fourfold side up), antiparallel, at −4% biaxial strain", "series": ["α-In₂Se₃ (fourfold side down) on α-In₂Se₃ (fourfold side up), antiparallel: the biaxial strain changes"], "method": "Plane-wave PAW DFT in VASP, with static nuclei and a dipole correction, for a free-standing stack. It's relaxed in r²SCAN+rVV10 at 380 eV and 9×9 k-points, and again in each of rev-vdW-DF2, optB86b-vdW and LDA, on that method's own lattice. The lattice is the lone layer's, with the stated strain (positive is tensile). HSE06-D3(BJ) gives single points on the r²SCAN+rVV10 structures, at 350 eV and 6×6 k-points. Levels are generalised Kohn–Sham ones, on the mesh and the lines of symmetry, or for HSE06 on its mesh and at the main method's edges and valleys. Spin–orbit coupling is left out unless it's named, and starts with spin were tried in r²SCAN+rVV10. Each layer's type of structure is assumed, and it may never have been made in that form. The whole upper layer is shifted along the cell's long diagonal, and at each shift only its mean place in the plane is held. Each stacking keeps its symmetry, which in the hollows is threefold. Barriers and stresses are read from a Fourier series through those energies and slopes. Real bilayers switch by moving their walls, so the barrier gives no coercive field. The FFT grids are set by hand, so that compared runs share them, and VASP warns wherever one is under its accurate size.", "definitions": "In the eclipsed stacking the facing anions lie over each other, and the hollow ones are a third and two thirds of the cell's long diagonal from it. A stacking's letters are its planes' sites from the bottom, with capitals for the anions and a space between layers. Two layers are parallel if the sites run the same way from the first plane of each to its second. The binding energy is against the layers alone on the same lattice, per area of one interface, and a spacing is between the facing planes of atoms. The potential's step is the electrostatic potential in the vacuum above less that below, and so is positive where the dipole points up. An electron's vacuum level is that much higher below than above. The polarisation is the dipole per area, which is ε₀ times the step. The moved electrons are those that cross the middle of a gap as the layers are put together.", "known_errors": ["Against measurements, r²SCAN+rVV10's mean absolute error, as a share of their mean, is 16% for the steps of BN's and four dichalcogenides' parallel stacks of 2 to 6 layers (chiefly Wang et al., arXiv:2108.07659, and Cao et al., arXiv:2407.20303; 14 values, mostly too low; 18% in changes between like cases, with 13 of 16 the right way; mark met); 2.8% for a BN bilayer's steps up to 1.7 GPa (arXiv:2609.30491; 5 values, mostly too high; 13% in changes between like cases, with 10 of 10 the right way; mark met); 6% for the splittings at K between the layers of WSe₂ (2 values; 36% in changes between like cases, with 1 of 1 the right way; mark met); 7% for bilayers' shear modes (10 values, mostly too low; 29% in changes between like cases, with 4 of 4 the right way; mark met); 6% for their breathing modes (7 values, mostly too low; 48% in changes between like cases, with 5 of 5 the right way; mark met); 51% for a shear wall's width in WS₂ (Weston et al., arXiv:1911.12664, who don't define it; 1 value, too high; mark missed); 0.3% for hexagonal layers' lattice constants, against their bulk crystals' (11 values, mostly too high; 2.2% in changes between like cases, with 53 of 53 the right way; mark met); 1.6% for the distances between layers' middles, against their bulk crystals' (13 values, mostly too high; 3.4% in changes between like cases, with 67 of 67 the right way; mark met). The marks are our own, and were set beforehand.", "Barriers and binding energies weren't checked against measurements. In an early sample of these bilayers, the bridge's energy differs from the RPA's by 6% (40 cases, and 30% at worst) in r²SCAN+rVV10, and by 77% (40 cases, mostly above, and 124% at worst) in HSE06-D3(BJ). Neither the RPA nor HSE06-D3(BJ) has its own spacings, on which that energy depends steeply.", "The LDA has no long-range dispersion. Its binding energies in an early sample of bilayers differ from r²SCAN+rVV10's by 34% (144 cases, mostly below, and 50% at worst).", "In an early sample, Quantum ESPRESSO differs from VASP by 7% (47 cases, mostly below, and at worst −9.9 against +1.9 mV) in the step, and 11% (56 cases, mostly below, and 18% at worst) in the bridge's energy. Each such percentage is the sum of the differences' sizes over the sum of the values'. A later case can differ by more than the sample's worst.", "A Janus layer's own step differs between the codes through Quantum ESPRESSO's potentials, which were made for PBE. In one MoSSe layer its step is 11% under VASP's with PseudoDojo's and 5% over with SG15's, while harder potentials move VASP's by under 2%.", "Band edges and gaps weren't checked against measurements. These methods' gaps, HSE06's included, are usually under a free layer's quasiparticle gap.", "Sliding needn't be the easiest way out of a hollow, since a layer of this type can also change into its β form. "], "doubts": ["Some of these results are doubtful; see the notes after them."], "layers_from_the_bottom": [{"layer": "α-In₂Se₃ (fourfold side up)", "structure": "of α-In₂Se₃'s type", "r²SCAN+rVV10": {"own_lattice_constant_A": 4.028, "strain_percent": -4.0, "size_of_its_own_step_V": 1.411}}, {"layer": "α-In₂Se₃ (fourfold side down)", "structure": "of α-In₂Se₃'s type", "r²SCAN+rVV10": {"own_lattice_constant_A": 4.028, "strain_percent": -4.0, "size_of_its_own_step_V": 1.411}}], "symmetry": "The two hollow stackings are each other's mirror images, with the same energy and opposite dipoles. So only the first is listed, and the bridge and the eclipsed stacking have no vertical dipole.", "lattice_constant_A": {"r²SCAN+rVV10": 3.867, "rev-vdW-DF2": 3.894, "optB86b-vdW": 3.885, "LDA": 3.822}, "binding_energy_in_the_lower_hollow_meV_per_A2": {"r²SCAN+rVV10": 15.64, "LDA": 9.72}, "stackings": {"first hollow": {"sites": "AcBbA BcCaB", "spacing_A": {"r²SCAN+rVV10": 3.191, "rev-vdW-DF2": 3.099, "optB86b-vdW": 3.096, "LDA": 2.967}, "potential's_step_mV": {"r²SCAN+rVV10": -8.3, "rev-vdW-DF2": -16.7, "optB86b-vdW": -16.4, "LDA": -19.6, "HSE06-D3(BJ)": -8.1}, "upward_force_left_on_the_upper_layer_eV_per_A_per_cell": {"HSE06-D3(BJ)": -0.098}, "electrons_moved_up_1e12_per_cm2": {"r²SCAN+rVV10": [0.37]}, "rise_of_the_mean_potential_at_the_atoms_between_the_layers_mV": {"r²SCAN+rVV10": -8.8, "rev-vdW-DF2": -17.2, "rev-vdW-DF2 with spin–orbit coupling": -17.2, "optB86b-vdW": -16.6, "LDA": -21.7, "HSE06": -8.2}, "shear_mode_of_rigid_layers_per_cm": {"r²SCAN+rVV10": 10.7, "optB86b-vdW": 10.9, "LDA": 11.5}, "breathing_mode_of_rigid_layers_per_cm": {"r²SCAN+rVV10": 20.9, "rev-vdW-DF2": 20.7, "optB86b-vdW": 20.9, "LDA": 21.6}, "gap_eV": {"r²SCAN+rVV10": 0.91, "rev-vdW-DF2": 0.417, "optB86b-vdW": 0.443, "LDA": 0.418, "HSE06": 1.28}, "valence_and_conduction_edges_against_the_vacuum_above_eV": {"r²SCAN+rVV10": [-6.383, -5.472], "rev-vdW-DF2": [-6.18, -5.763], "optB86b-vdW": [-6.132, -5.689], "LDA": [-6.137, -5.719], "HSE06": [-6.631, -5.351]}, "their_places": {"r²SCAN+rVV10": ["0.12 of the way from Γ to M, with 0% and 100% on the layers from the bottom", "Γ, with 50% and 50% on the layers from the bottom"], "rev-vdW-DF2 with spin–orbit coupling": ["Γ, with 0% and 100% on the layers from the bottom", "Γ, with 50% and 50% on the layers from the bottom"], "HSE06": ["0.12 of the way from Γ to M, with 0% and 100% on the layers from the bottom", "Γ, with 50% and 50% on the layers from the bottom"]}}, "bridge": {"sites": "midway between the hollows", "energy_over_the_first_hollow_meV_per_cell": {"r²SCAN+rVV10": 15.35, "LDA": 16.08, "HSE06-D3(BJ)": 25.06}, "spacing_A": {"r²SCAN+rVV10": 3.311, "LDA": 3.095}, "upward_force_left_on_the_upper_layer_eV_per_A_per_cell": {"HSE06-D3(BJ)": -0.099}}, "eclipsed": {"sites": "AcBbA AbBcA", "energy_over_the_first_hollow_meV_per_cell": {"r²SCAN+rVV10": 75.41, "LDA": 68.06, "HSE06-D3(BJ)": 123.77}, "spacing_A": {"r²SCAN+rVV10": 3.858, "rev-vdW-DF2": 3.778, "optB86b-vdW": 3.77, "LDA": 3.708}, "upward_force_left_on_the_upper_layer_eV_per_A_per_cell": {"HSE06-D3(BJ)": -0.086}}}, "sliding_between_the_hollows": {"change_in_the_step_from_the_first_to_the_second_mV": {"r²SCAN+rVV10": 16.5, "rev-vdW-DF2": 33.5, "optB86b-vdW": 32.9, "LDA": 39.2, "HSE06-D3(BJ)": 16.1}, "half_the_change_in_polarisation_pC_per_m": {"r²SCAN+rVV10": 0.073, "rev-vdW-DF2": 0.148, "optB86b-vdW": 0.145, "LDA": 0.174, "HSE06-D3(BJ)": 0.071}, "methods_agree_on_that_change's_sign": "yes", "barrier_from_the_lower_hollow_meV_per_cell": {"r²SCAN+rVV10": 15.35, "LDA": 16.08}, "barrier_from_the_lower_hollow_meV_per_A2": {"r²SCAN+rVV10": 1.185, "LDA": 1.271}, "largest_shear_stress_out_of_the_lower_hollow_MPa": {"r²SCAN+rVV10": 255.0, "LDA": 296.0}}, "lone_wall_between_opposite_domains": {"model": "These are worked out from each method's sliding curve and the layer's stiffness, by the continuum Frenkel–Kontorova model of two flat sheets that share the strain, and not from a cell with a wall in it. A shear wall runs along the slip, and a tensile one across it. The width is the slip over its steepest gradient.", "layer's_C11_and_C12_N_per_m": {"r²SCAN+rVV10": [96.7, 43.3], "rev-vdW-DF2": [84.4, 38.3], "optB86b-vdW": [85.5, 38.7], "LDA": [90.8, 42.9]}, "shear_wall's_energy_eV_per_nm": {"r²SCAN+rVV10": 0.631, "optB86b-vdW": 0.596, "LDA": 0.611}, "shear_wall's_width_nm": {"r²SCAN+rVV10": 4.19, "optB86b-vdW": 3.86, "LDA": 3.78}, "tensile_wall's_energy_eV_per_nm": {"r²SCAN+rVV10": 1.201, "optB86b-vdW": 1.139, "LDA": 1.189}, "tensile_wall's_width_nm": {"r²SCAN+rVV10": 7.97, "optB86b-vdW": 7.38, "LDA": 7.37}}, "r²SCAN+rVV10_along_the_long_diagonal": {"shift_from_the_eclipsed_stacking_A": [0.0, 2.232, 2.79, 3.349], "energy_meV_per_cell": [75.41, 0.0, 7.43, 15.35], "spacing_A": [3.858, 3.191, 3.241, 3.311], "potential's_step_mV": [0.0, -8.3, -2.6, 0.0]}, "r²SCAN+rVV10_structure_in_the_first_hollow": {"cell_A": [[3.3486, -1.9333, 0.0], [3.3486, 1.9333, 0.0], [0.0, 0.0, 32.0]], "fractional_positions": {"Se": "0.0000 0.0000 0.2327; 0.3333 0.3333 0.3302; 0.0000 0.0000 0.4502; 0.3333 0.3333 0.5499; 0.6667 0.6667 0.6698; 0.3333 0.3333 0.7673", "In": "0.6667 0.6667 0.2760; 0.3333 0.3333 0.4084; 0.6667 0.6667 0.5916; 0.0000 0.0000 0.7240"}}, "notes_on_the_results": {"doubts": ["A layer's own planes slip into another stacking at these shifts from the eclipsed one, with these energies a cell over the first hollow: in r²SCAN+rVV10 at 1.1 Å (−99 meV); in rev-vdW-DF2 at 1.1 Å (−118 meV); in optB86b-vdW at 1.1 Å (−133 meV); in LDA at 1.1 Å (−146 meV). Holding its mean place shears it, which can set that off. Those points are left out below, and where one lies between the hollows no barrier, stress or wall is given. In the hollows the layers may keep their form only by symmetry."]}, "run_times": ["r²SCAN+rVV10 relaxation in VASP, 8 runs (5 to 10 atoms): 84 to 457 s each on 8 vCPUs (AMD EPYC, Intel Xeon).", "r²SCAN+rVV10 relaxation in VASP, 5 runs (10 atoms): 553 to 2,027 s each on 16 vCPUs (AMD EPYC, Intel Xeon).", "r²SCAN+rVV10 single point and bands in VASP (10 atoms): 372 s on 16 vCPUs (AMD EPYC).", "r²SCAN+rVV10 single points in VASP (10 atoms): 777 s on 8 vCPUs (Intel Xeon).", "rev-vdW-DF2 relaxation in VASP, 7 runs (5 to 10 atoms): 96 to 436 s each on 8 vCPUs (AMD EPYC, Intel Xeon).", "rev-vdW-DF2 relaxation in VASP, 3 runs (10 atoms): 271 to 1,773 s each on 16 vCPUs (AMD EPYC, Intel Xeon).", "rev-vdW-DF2 single point and bands in VASP (10 atoms): 227 s on 16 vCPUs (AMD EPYC).", "rev-vdW-DF2 single point and bands with spin–orbit coupling in VASP (10 atoms): 530 s on 32 vCPUs (AMD EPYC).", "rev-vdW-DF2 single points in VASP (10 atoms): 540 s on 8 vCPUs (AMD EPYC).", "optB86b-vdW relaxation in VASP, 11 runs (5 to 10 atoms): 71 to 1,933 s each on 8 vCPUs (AMD EPYC, Intel Xeon).", "optB86b-vdW single point and bands in VASP (10 atoms): 123 s on 8 vCPUs (AMD EPYC).", "optB86b-vdW single points in VASP (10 atoms): 355 s on 8 vCPUs (AMD EPYC).", "LDA relaxation in VASP, 11 runs (5 to 10 atoms): 24 to 1,943 s each on 8 vCPUs (AMD EPYC, Intel Xeon).", "LDA single point and bands in VASP (10 atoms): 176 s on 8 vCPUs (AMD EPYC).", "LDA single points in VASP (10 atoms): 230 s on 8 vCPUs (Intel Xeon).", "HSE06-D3(BJ) single point in VASP, 3 runs (10 atoms): 739 to 1,263 s each on 32 vCPUs (AMD EPYC, Intel Xeon).", "r²SCAN+rVV10 single points with spin in VASP (10 atoms): 700 s on 8 vCPUs (AMD EPYC).", "r²SCAN+rVV10 single points of the layers, together and alone, in VASP (10 atoms): 324 s on 8 vCPUs (AMD EPYC)."]}